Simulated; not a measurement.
{"formula": "YMgB14", "space_group": "Imma", "property": "electric field gradients and quadrupole couplings", "method": {"name": "r²SCAN", "program": "dft", "known_error": "In our tests on 74 crystals, 83 quadrupole couplings of various elements lay typically 10% from the measured ones, and within 25% four times in five, though small ones can be far off."}, "notes": ["The gradients are for atoms at rest. Vzz is the tensor's principal value of largest size. A coupling is the size of eQVzz/h, for the isotope's tabulated quadrupole moment Q (Stone, IAEA, INDC(NDS)-0833, 2021). A site's number counts its element's sites in the structure's order."], "caution": "Some of these results are doubtful; see the notes after them.", "values": {"sites": {"Y": {"Vzz_1e21_V_per_m2": 7.44, "asymmetry": 1.0}, "Mg": {"Vzz_1e21_V_per_m2": 3.16, "asymmetry": 0.99, "isotope": "25Mg", "quadrupole_coupling_size_MHz": 15.2, "highest_NQR_line_MHz": 4.03}, "B1": {"Vzz_1e21_V_per_m2": 0.81, "asymmetry": 1.0, "isotope": "11B", "quadrupole_coupling_size_MHz": 0.791, "highest_NQR_line_MHz": 0.456}, "B2": {"Vzz_1e21_V_per_m2": 1.49, "asymmetry": 0.22, "Vzz_axis": "along b", "isotope": "11B", "quadrupole_coupling_size_MHz": 1.46, "highest_NQR_line_MHz": 0.738}, "B3": {"Vzz_1e21_V_per_m2": -1.03, "asymmetry": 0.16, "Vzz_axis": "along b (towards a neighbouring B)", "isotope": "11B", "quadrupole_coupling_size_MHz": 1.01, "highest_NQR_line_MHz": 0.505}, "B4": {"Vzz_1e21_V_per_m2": -0.59, "asymmetry": 0.24, "Vzz_axis": "at 39° to its shortest bond (to B)", "isotope": "11B", "quadrupole_coupling_size_MHz": 0.58, "highest_NQR_line_MHz": 0.293}, "B5": {"Vzz_1e21_V_per_m2": -1.0, "asymmetry": 0.61, "Vzz_axis": "towards a neighbouring B", "isotope": "11B", "quadrupole_coupling_size_MHz": 0.978, "highest_NQR_line_MHz": 0.518}}}, "structure": {"cell": {"a": 5.928, "b": 10.625, "c": 8.242}, "sites": [["Y", "4e", 0, 0.25, 0.6417], ["Mg", "4c", 0.25, 0.25, 0.25], ["B", "8h", 0, 0.0842, 0.1704], ["B", "8h", 0, 0.1363, 0.3753], ["B", "8h", 0, 0.1668, 0.9698], ["B", "16j", 0.1593, 0.061, 0.839], ["B", "16j", 0.248, 0.0769, 0.0466]], "relaxed_in": "r²SCAN", "starting_structure": "a calculated one from the Alexandria database"}, "ground_state": {"method": "r²SCAN", "program": "dft", "energy_above_hull_meV_per_atom": 41, "magnetic_order": "none"}, "notes_on_the_results": {"notes": ["By Löwdin's projections, B2's p orbital along the axis of Vzz holds 0.79 electrons, and the two across it 0.98 each on average; B3's p orbital along the axis of Vzz holds 0.91 electrons, and the two across it 0.77 each on average; B5's p orbital along the axis of Vzz holds 0.90 electrons, and the two across it 0.76 each on average. These counts move charge from anions to cations, so they compare only between sites with like neighbours, and to about 0.03 electron. In our tests an imbalance of under 0.2 electron followed the gradient poorly.", "At Y and Mg, a coarser mesh of k-points may change the gradient by up to a quarter, or by 0.04 × 10²¹ V/m² where it is small.", "Where the asymmetry is near 1, Vzz's sign and axis say little.", "The remaining notes are on the crystal's structure and ground state.", "The ground state's Fermi level lies about 1.6 eV above a gap of about 0.6 eV, with 2 electrons between them for every 32 atoms."]}, "run_times": {"this_property": ["r²SCAN single point with electric field gradients, 2 runs (32 atoms): 8 s (240 k-points) and 11 s (500 k-points) on 16 vCPUs (AMD EPYC).", "r²SCAN single point (32 atoms, 360 k-points): 14 s on 16 vCPUs (AMD EPYC).", "Together these used 8.8 vCPU-minutes."]}}